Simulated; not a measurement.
{"formula": "Mn2NbSe6", "space_group": "C2/m", "property": "vacancy", "of": {"defect": "Se vacancy", "site": ["Se", "4i", 0.1448, 0, 0.5235], "charge": 0}, "method": {"name": "r²SCAN+rVV10 supercell, relaxed in a fixed cell", "program": "dft", "known_error": "In 25 pure metals the vacancy's energy was 0.3 eV from the measured one on average and up to 1.1 eV off; no alloy or metallic compound was checked, and of magnetic compounds only two oxides, whose O vacancies were 0.3 and 0.9 eV too high."}, "notes": ["It is in a ferromagnetic supercell of 54 atoms that repeats every 10.7 Å.", "In the compound the chemical potential of Se is at most its element's, and wherever it is lower, the vacancy costs less by as much.", "An element's sites are numbered in the order in which the structure lists them.", "The remaining notes are on the crystal's structure and ground state.", "Without a U, r²SCAN+rVV10 can turn an insulating sulfide or selenide with moments into a metal, as r²SCAN did GaV₄S₈ in our tests, though most such metals had no gap in HSE06 either.", "r²SCAN+rVV10 can give a metal moments that are too large, or that the real one lacks, and can choose the wrong order."], "values": {"formation_energy_with_its_atom_put_in_its_element_eV": 0.96, "the_same_with_no_atom_moved_eV": 1.33, "element_as": "trigonal Se (space group P3_121)", "change_of_net_moment_muB": 1.8}, "structure": {"cell": {"a": 13.425, "b": 3.561, "c": 8.561, "beta": 106.36}, "sites": [["Mn", "4i", 0.3322, 0, 0.6672], ["Nb", "2a", 0, 0, 0], ["Se", "4i", 0.1448, 0, 0.5235], ["Se", "4i", 0.1967, 0, 0.1415], ["Se", "4i", 0.4735, 0, 0.2061]], "relaxed_in": "r²SCAN+rVV10", "starting_structure": "a calculated one from the Alexandria database"}, "ground_state": {"method": "r²SCAN+rVV10", "program": "dft", "energy_above_hull_meV_per_atom": 43, "magnetic_order": "ferromagnetic"}, "notes_on_the_results": {"notes": ["Of the sites that DFT relaxed, the cheapest is Se1.", "Relaxing moves the nearest atoms: 3 Mn by 0.15 Å outwards on average.", "A learned potential (PET-OMat) gave DFT its first guesses. It finds the crystal itself ready to distort, which may be its own error, so it didn't look for other minima, and one may be lower. Also relaxed: Se3, 0.40 eV higher (its largest move is Nb's 0.45 Å); Se2, 0.49 eV higher (its largest move is Nb's 0.39 Å). That comparison is only on the relaxation's coarser k-points."]}, "run_times": {"this_property": ["The learned potential PET-OMat, relaxations of a supercell with a vacancy (53 atoms, 3 defect positions): 58 s on 16 vCPUs (AMD EPYC).", "r²SCAN+rVV10 relaxation in a fixed cell, 6 runs (16 k-points, spin-polarised): from 2.1 min (54 atoms, 6 steps) to 3.8 min (53 atoms, 11 steps) on 16 vCPUs, summing to 18 min.", "r²SCAN+rVV10 single point, 6 runs (spin-polarised): from 56 s (53 atoms, 16 k-points) to 10 min (54 atoms, 144 k-points) on 16 vCPUs, summing to 22 min.", "r²SCAN+rVV10 single point (9 atoms, 96 k-points, spin-polarised): 25 s on 4 vCPUs (Intel Xeon).", "Together these used 11 vCPU-hours.", "Its runs, timed or not, include those on the perfect crystal, but not any shared ones behind its element's energy."]}}